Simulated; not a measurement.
{"formula": "DyTl", "space_group": "Pm-3m", "property": "optical response and colour of a metal", "method": {"name": "r²SCAN", "program": "our DFT code", "known_error": "In our tests on 21 metals, its reflectance near 633 nm missed the measured one by 4 percentage points in the median, but by 19 to 28 in copper, TiN and AuAl₂, and in an earlier test by 38 in VN."}, "notes": ["The spectrum is that of independent particles, without local fields or spin–orbit coupling. The free electrons' damping isn't calculated, but taken as 0.1 eV. The transitions between bands are smeared by 0.1 eV, and their lifetimes, which would smooth peaks and dips, are left out.", "A reflectance is a flat surface's at normal incidence, and the colour is that of its mirror reflection in daylight. They and ε are means over polarisations. The film is free-standing and has that mean ε, and the sunlight is AM1.5G. The sphere is far smaller than the wavelength, and a value for a range is a mean over photon energy.", "The 4f electrons of Dy are held in the core, so every transition from or to them is missing.", "The lowest plasmon is taken as the first energy at which ε₁ rises through zero with an ε₂ under 2, or under 5 if that zero is sharp. The strongest peak of energy loss can lie far higher.", "The remaining notes are on the crystal's structure and ground state.", "A real form can lie above another if it is made at high pressure or temperature. DFT can also misrank two forms, as r²SCAN puts rutile above anatase, and hcp Co above bcc.", "Dy is calculated as trivalent, with its 4f electrons held in the core, so their moment and levels are left out. Its PAW file is pslibrary's, regenerated with an added f projector that was set by agreement with VASP.", "The ground state's values with spin–orbit coupling are our DFT code's without it, plus the changes that VASP finds in r²SCAN, since our DFT code can't add it with our PAW files that hold 4f electrons in the core."], "structure": {"cell": {"a": 3.764}, "sites": [["Dy", "1a", 0, 0, 0], ["Tl", "1b", 0.5, 0.5, 0.5]], "relaxed_in": "r²SCAN", "starting_structure": "a measured one from the Crystallography Open Database"}, "values": {"unscreened_plasma_energy_of_free_electrons_eV": 4.41, "lowest_plasmon_eV": 4.68, "interband_onset_eV": null, "width_of_clear_window_above_plasmon_eV": 0.0, "reflectance_percent": {"450 nm": 64, "550 nm": 64, "633 nm": 62, "650 nm": 62}, "permittivity_at_633_nm": {"ε1": -5.8, "ε2": 26}, "interband_ε2": {"0.5 eV": 18, "0.75 eV": 34, "1 eV": 48, "1.25 eV": 40, "1.5 eV": 30, "2 eV": 25, "3 eV": 10, "5 eV": 8.0}, "plasmonic_quality_−ε1/ε2_at_633_nm": 0.22, "colour_CIELAB": {"L*": 84, "a*": -2, "b*": 0, "C*": 2}, "sunlight_absorbed_by_an_opaque_piece_percent": 37, "daylight_through_a_10_nm_film_percent": 18, "absorption_of_a_small_sphere_in_water_um2_per_um3": {"400 to 700 nm": 15, "700 to 1350 nm": 4.0}, "mean_interband_ε2_from_800_to_2500_nm": 36}, "ground_state": {"method": "r²SCAN", "program": "our DFT code", "energy_above_hull_meV_per_atom": 16, "magnetic_order_without_4f_moments": "none"}, "notes_on_the_results": {"notes": ["The mean ε₁ first rises through zero at 0.60 eV, but with an ε₂ of 35 that is too damped to count as a plasmon. The lowest zero that is sharp, or has little loss, is the plasmon at 4.68 eV.", "Up to 8 eV, the mean ε₂ of the transitions between bands has local peaks of 49 at 1.0 eV and 9.0 at 5.2 eV. It is already over 1 at 0.3 eV, the lowest energy that is looked at, so no onset is given. It is over 1 at the plasmon, so no clear window, in which it would stay under 1, opens there.", "Between 0.5 and 5 eV, a small sphere of it in water absorbs with its most prominent peak at 4.52 eV, where its cross-section for each volume is 94 μm² per μm³ and ε is −2.0 + 4.6i. The sphere's plasmon needs ε₁ near −3.5 and a small ε₂.", "The remaining notes are on the crystal's structure and ground state.", "The crystal lies 16 meV per atom above another structure of this formula, one built by analogy with a form of DyGa, in space group Cmcm."]}, "run_times": {"this_property": ["Our DFT code, r²SCAN single point with independent-particle optics (2 atoms, 1,024 k-points, 21 empty bands): 19 s on 4 vCPUs (AMD EPYC)."]}}